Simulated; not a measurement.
{"formula": "Sc3Ru3AsP2", "space_group": "P-62m", "property": "band gap", "method": {"name": "HSE06, without phonons or spin–orbit coupling", "program": "dft", "known_error": "In our tests HSE06 closed several narrow gaps, of up to 0.3 eV, and an optical one of 0.75 eV. A zero can also be false where the real crystal has a lower symmetry."}, "structure": {"cell": {"a": 6.546, "c": 3.726}, "sites": [["Sc", "3f", 0.4165, 0, 0], ["Ru", "3g", 0.7497, 0, 0.5], ["As", "1a", 0, 0, 0], ["P", "2d", "1/3", "2/3", 0.5]], "relaxed_in": "r²SCAN", "starting_structure": "a calculated one from the Open Quantum Materials Database"}, "values": {"band_gap_eV": 0.0}, "ground_state": {"method": "r²SCAN", "program": "dft", "energy_above_hull_meV_per_atom": 53, "band_gap_eV": 0.0, "magnetic_order": "none"}, "run_times": {"this_property": ["HSE06 single point with band energies (9 atoms, 112 k-points, bands at 10 k-points): 51 s on 16 vCPUs (AMD EPYC)."]}}